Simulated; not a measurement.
{"formula": "Mn2CoSi", "space_group": "Pmmm", "property": "orbital make-up of the electronic states", "method": {"name": "r²SCAN, with Löwdin's projections of the states", "program": "our DFT code", "known_error": "In our tests on 61 crystals, our DFT code and VASP agreed within 0.05 eV on a centre and 1 point on a share nine times in ten, but another choice of orbitals often changes a share by 10 to 60% of itself, and typically moves a centre by 0.1 eV, or by 0.3 for an early metal's d and 0.7 for a metal's p."}, "notes": ["Our DFT code projects the states on free atoms' orbitals, made orthogonal by Löwdin's method, and our own script averages over energy, so counts and shares are approximate.", "A shell's centre is the mean energy of the middle 80% of its filled states, over all its element's atoms, and its marks are the means around their 10% and 90% points. Its count includes its share of the bonds, so a formally empty shell has one too.", "Energies are from the Fermi level, and states are counted down to −12 eV, or −17 for Si 3p. A shell may have gaps between its marks, so its centre is a mean and needn't be a level. Weight in a distant band can pull a mark far out, and the centre too.", "Densities of states are of both spins, and are converged to about 5%, except beside narrow peaks and in dips. Those at the Fermi level are averaged over about 0.1 eV, so beside a steep edge they take in its tail.", "The rest of the states lies in shells that aren't named, such as most elements' outer s, or in no orbital, as between the atoms. Most metals' empty p shells aren't projected on, so their neighbours' counts and shares take in part of that weight.", "The remaining notes are on the crystal's structure and ground state.", "r²SCAN puts the magnetic metals Cr, Fe and Co too low in energy beside many of their compounds, so one that has been made can seem unstable, most of all where that element is among its competing phases.", "r²SCAN can give a metal moments that are too large, or that the real one lacks, and can choose the wrong order.", "r²SCAN's large moments on Mn made several metals' volumes over 5% too large in our tests."], "caution": "The crystal's structure or ground state is in some doubt; see the notes after the results.", "values": {"filled_shells": {"Mn 3d": {"electrons_per_atom": 5.8, "centre_eV": -3.06, "lower_mark_eV": -5.1, "upper_mark_eV": -1.0}, "Co 3d": {"electrons_per_atom": 7.9, "centre_eV": -2.65, "lower_mark_eV": -4.7, "upper_mark_eV": -1.2}, "Si 3p": {"electrons_per_atom": 3.2, "centre_eV": -4.67, "lower_mark_eV": -7.2, "upper_mark_eV": -1.6}}, "states_at_the_fermi_level_per_eV_per_atom": 0.4, "mean_states_per_eV_per_atom_in_ranges_from_the_fermi_level": {"−1.5 to 0 eV": 0.68, "−0.3 to 0 eV": 0.4, "0 to 0.3 eV": 0.44, "0 to 1.5 eV": 0.92}, "shares_at_the_fermi_level_percent": {"Mn 3d": 61, "Co 3d": 17, "Si 3p": 7, "the rest": 15}, "states_at_the_fermi_level_per_eV_per_atom_of_its_element": {"Mn 3d": 0.48, "Co 3d": 0.26, "Si 3p": 0.12}}, "structure": {"cell": {"a": 3.208, "b": 3.789, "c": 3.892}, "sites": [["Mn", "1a", 0, 0, 0], ["Mn", "1d", 0.5, 0, 0.5], ["Co", "1f", 0.5, 0.5, 0], ["Si", "1g", 0, 0.5, 0.5]], "relaxed_in": "r²SCAN", "starting_structure": "a calculated one from the Alexandria database"}, "ground_state": {"method": "r²SCAN", "program": "our DFT code", "energy_above_hull_meV_per_atom": 114, "magnetic_order": "ferrimagnetic"}, "notes_on_the_results": {"notes": ["Within 1.5 eV of the Fermi level the density of states, per eV and atom and averaged over about 0.1 eV, is highest (1.26) at +1.30 eV. Within 1.5 eV of the Fermi level it is lowest (0.39) at +0.05 eV.", "The remaining notes are on the crystal's structure and ground state.", "Another structure of this formula, one from the Materials Project in space group F-43m, lies 43 meV per atom below the crystal."]}, "run_times": {"this_property": ["Our DFT code, r²SCAN single point with density of states (4 atoms, 891 k-points, 5,780-point k-mesh for the density of states, spin-polarised): 19 s on 16 vCPUs (AMD EPYC)."]}}